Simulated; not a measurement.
{"formula": "AgCuHgSiSe4", "space_group": "I-4", "property": "band gap under pressure", "method": {"name": "r²SCAN, from cells of slightly less and more volume with the shape and atoms relaxed, at 0 K", "program": "dft", "known_error": "In our tests of r²SCAN on nine mostly stiff crystals without moments, the gap's dE/d ln V was on average 1.0 eV from the measured one and its dE/dP 7 meV per GPa, though a soft crystal's error per GPa can be many times that."}, "notes": ["The remaining notes are on the crystal's structure and ground state.", "The ground state's two gaps alone don't show whether spin–orbit coupling has inverted the bands.", "r²SCAN puts Cu's and Ag's filled d levels too high, so such a compound's gap is typically 0.6 to 1.1 eV too narrow, and can close."], "caution": "Some of these results are doubtful; see the notes after them.", "structure": {"cell": {"a": 5.863, "c": 11.213}, "sites": [["Ag", "2a", 0, 0, 0], ["Cu", "2b", 0, 0, 0.5], ["Hg", "2c", 0, 0.5, 0.25], ["Si", "2d", 0, 0.5, 0.75], ["Se", "8g", 0.2034, 0.2641, 0.625]], "relaxed_in": "r²SCAN", "starting_structure": "a calculated one from the Open Quantum Materials Database"}, "values": {"gap_slope_with_pressure_meV_per_GPa": 40.8, "gap_slope_with_log_volume_eV": -2.45, "least_direct_gap_slope_with_log_volume_eV": -2.45, "hydrostatic_bulk_modulus_GPa": 60.0}, "ground_state": {"method": "r²SCAN", "program": "dft", "energy_above_hull_meV_per_atom": 8, "band_gap_eV": 0.17, "band_gap_with_spin_orbit_eV": 0.13, "magnetic_order": "none"}, "notes_on_the_results": {"notes": ["With 1% less and more volume (steps of 0.01 in ln V), and the shape and atoms relaxed, the pressure changes by +0.61 and −0.59 GPa, which is a bulk modulus of 60.0 GPa. Each 1% of volume changes a by 0.30% and c by 0.41%.", "The r²SCAN gap changes by +25 meV when squeezed and by −24 meV when stretched, so dE/d ln V is −2.45 eV and dE/dP is 40.8 meV per GPa.", "The gap stays direct, so the least direct gap has nearly the same slope.", "Spin–orbit coupling may invert the bands, and these values, which leave it out, could then be far off."]}, "run_times": {"this_property": ["r²SCAN relaxation in a fixed cell, 5 runs (8 atoms, 200 k-points): from 11 s (1 step) to 27 s (2 steps) on 16 vCPUs, summing to 79 s.", "r²SCAN single point with band energies, 3 runs (8 atoms, 128 k-points, bands at 97 k-points): 21 to 45 s each on 4 vCPUs (AMD EPYC), summing to 1.9 min.", "Together these used 28 vCPU-minutes."]}}